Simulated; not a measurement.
{"formula": "MgSnTe2", "space_group": "R-3m", "property": "relaxed structure and formation energy", "method": {"name": "r²SCAN+rVV10", "program": "our DFT code", "known_error": "On compounds with a large volume per atom in our tests, it missed measured formation enthalpies by 0.06 eV per atom and volumes by 1.7% on average. Its competing phases and elements may have used one too. Put on one zero, their energies agreed within 0.13 meV per atom in nine of ten, but about one magnetic run in fifty ended in another state."}, "notes": ["A learned potential took the relaxation's first steps, and DFT finished it. No distortion of lower symmetry was looked for, except any that an order of spins or orbitals brings, so the crystal may be unstable against one.", "The values with spin–orbit coupling rest on a further run, with no atom moved. All the others leave it out. In our tests on six compounds, our DFT code and VASP differed by 0.01 eV per atom on average in the coupling's effect on the formation energy.", "The hull is built from a list of measured and predicted phases of these elements, in the same method. Most of those were relaxed by a learned potential and then loosely by DFT, which in a few left the potential's cell as it was.", "The formation energy is relative to hcp Mg, grey Sn and trigonal Te.", "Our list of phases has no other structure of this formula, so none was compared."], "caution": "Some of these results are doubtful; see the notes after them.", "values": {"formation_energy_eV_per_atom": -0.603, "energy_above_hull_meV_per_atom": 54, "cohesive_energy_eV_per_atom": 3.18, "band_gap_eV": 0.0, "states_at_fermi_level_per_eV_per_atom": 0.02, "unenhanced_sommerfeld_coefficient_mJ_per_K2_per_mol_of_atoms": 0.06, "density_g_per_cm3": 5.67, "volume_Å3_per_atom": 29.18, "magnetic_order": "none", "formation_energy_with_spin_orbit_eV_per_atom": -0.591, "band_gap_with_spin_orbit_eV": 0.0, "states_at_fermi_level_with_spin_orbit_per_eV_per_atom": 0.03, "dimensions_of_bonding": 3, "is_polar": false, "nearest_neighbours_Å": {"Mg–Te": 3.0, "Sn–Te": 3.17}, "neighbours": {"Mg": "6 Te at 3.00 Å [MgTe₆ octahedron, angles 87 to 93°]", "Sn": "6 Te at 3.17 Å [SnTe₆ octahedron, angles 87 to 93°]", "Te": "3 Mg at 3.00 Å and 3 Sn at 3.17 Å"}, "lowest_mixture_of_other_formulas": [{"formula": "MgTe", "space_group": "P6_3mc", "share_of_atoms": 0.5, "formation_energy_eV_per_atom": -1.029, "structure_is_from": "the Materials Project"}, {"formula": "SnTe", "space_group": "Fm-3m", "share_of_atoms": 0.5, "formation_energy_eV_per_atom": -0.283, "structure_is_from": "the Materials Project"}], "energy_above_that_mixture_meV_per_atom": 54}, "structure": {"cell": {"a": 4.354, "c": 21.33}, "sites": [["Mg", "3a", 0, 0, 0], ["Sn", "3b", 0, 0, 0.5], ["Te", "6c", 0, 0, 0.2569]], "relaxed_in": "r²SCAN+rVV10", "before_relaxation": {"source": "a calculated one from the Alexandria database", "space_group": "R-3m", "cell": {"a": 4.396, "c": 21.484}, "sites": [["Mg", "3a", 0, 0, 0], ["Sn", "3b", 0, 0, 0.5], ["Te", "6c", 0, 0, 0.2573]]}}, "notes_on_the_results": {"notes": ["The states at the Fermi level are averaged over about 0.1 eV. Its bands overlap so little that this average may be what gives it most of them, so they and the Sommerfeld coefficient are only rough.", "Through its 6 Te, Mg shares edges with 6 Mg and 6 Sn, and corners with 6 Sn. Through its 6 Te, Sn shares edges with 6 Mg and 6 Sn, and corners with 6 Mg.", "No moments survive from a start with parallel spins.", "It has no gap, as the valence and conduction bands overlap, by at least 0.10 eV.", "With spin–orbit coupling it has no gap, as the valence and conduction bands overlap by at least 0.16 eV. Without it there is none, as they overlap by at least 0.10 eV. The two overlaps come from different k-points, so a change in them needn't all be the coupling's.", "Its bands, in r²SCAN+rVV10, touch or overlap only slightly, and that functional can close a real gap."]}, "run_times": {"relaxation_and_ground_state": ["The learned potential PET-MAD, first guess at the structure, which DFT may not use (4 atoms): 16 s on 4 vCPUs (AMD EPYC).", "Our DFT code, r²SCAN+rVV10 single point, 3 runs (4 atoms): from 6 s (108 k-points, spin-polarised) to 8 s (256 k-points, light settings) on 4 vCPUs, summing to 20 s.", "Our DFT code, r²SCAN+rVV10 relaxation, 2 runs (4 atoms): 7 s (196 k-points, 4 steps) and 9 s (392 k-points, 2 steps) on 4 vCPUs (Intel Xeon).", "Our DFT code, r²SCAN+rVV10 relaxation (4 atoms, 2,048 k-points, 4 steps): 16 s on 16 vCPUs (AMD EPYC).", "Our DFT code, r²SCAN+rVV10 single point with band energies, 2 runs (4 atoms, 500 k-points): 9 s (bands at 8 k-points) and 12 s (bands at 213 k-points) on 4 vCPUs (AMD EPYC).", "Our DFT code, r²SCAN+rVV10 single point with band energies (4 atoms, 500 k-points, bands at 663 k-points): 9 s on 16 vCPUs (AMD EPYC).", "Our DFT code, r²SCAN+rVV10 single point with density of states (4 atoms, 1,323 k-points): 21 s on 4 vCPUs (AMD EPYC).", "Our DFT code, r²SCAN+rVV10+SOC single point with density of states (4 atoms, 1,323 k-points): 36 s on 16 vCPUs (AMD EPYC).", "Our DFT code, r²SCAN+rVV10+SOC single point with band energies (4 atoms, 1,323 k-points, bands at 10 k-points): 10 s on 16 vCPUs (AMD EPYC).", "Together these used 25 vCPU-minutes."]}}